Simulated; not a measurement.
{"formula": "SrGeSeO6", "space_group": "P312", "property": "spin–orbit splittings at the band edges", "method": {"name": "r²SCAN with spin–orbit coupling", "program": "dft", "known_error": "In our tests on 11 semiconductors with no atom heavier than tellurium, r²SCAN's split-off energies were typically 5% under the measured ones (in Carrier and Wei, arXiv:cond-mat/0403409), while its gaps are usually too narrow, and its spin splittings have had only one test against measurement (Sakano et al., arXiv:1205.3005)."}, "notes": ["The bands, and so the gap, were made self-consistent with spin–orbit coupling, with no atom moved.", "Coordinates of k are in the reciprocal axes of the conventional cell.", "The remaining notes are on the crystal's structure and ground state.", "The gap in r²SCAN is typically 20 to 30% too narrow, by our tests."], "values": {"r²SCAN_gap_without_the_coupling_eV": 3.53, "r²SCAN_gap_with_the_coupling_eV": 3.53, "valence_top_at": "near k = (0.17, 0.17, 0.08)", "conduction_bottom_at": "Γ", "valence_spin_splitting_meV": 5, "conduction_spin_splitting_meV": 0, "conduction_spin_splitting_coefficient_α_eV_Å": "under 0.05"}, "structure": {"cell": {"a": 4.903, "c": 5.443}, "sites": [["Sr", "1a", 0, 0, 0], ["Ge", "1d", "1/3", "2/3", 0.5], ["Se", "1f", "2/3", "1/3", 0.5], ["O", "6l", 0.3882, 0.013, 0.6908]], "relaxed_in": "r²SCAN", "starting_structure": "a calculated one from the Open Quantum Materials Database"}, "ground_state": {"method": "r²SCAN", "program": "dft", "energy_above_hull_meV_per_atom": 112, "magnetic_order": "none"}, "notes_on_the_results": {"notes": ["Without the coupling, neither edge is a threefold level that lies clear of the other bands, so no split-off energy is given.", "Spins at the valence edge: the band's two branches lie 5.0 meV apart. The edge is a valley away from the k-points at which time reversal makes them meet, so it has no linear coefficient.", "Spins at the conduction edge: the band's two branches lie within 1 meV of each other. Near Γ they have no splitting that is linear in k, or one with a coefficient under 0.05 eV Å."]}, "run_times": {"this_property": ["r²SCAN+SOC single point with band energies (9 atoms, 96 k-points, with a search for the band edges over many further k-points): 15 s on 16 vCPUs (AMD EPYC)."]}}